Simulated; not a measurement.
{"formula": "K2PaBr6", "space_group": "P2_1/c", "property": "band gap", "method": {"name": "HSE06, without phonons or spin–orbit coupling", "program": "dft", "known_error": "We have no test on such magnets, and in our tests on four magnetic dioxides of actinides HSE06 missed the measured gap by 0.3 eV on average."}, "notes": ["Spin–orbit coupling, which is left out, splits a partly filled f shell, and may change this gap markedly.", "Coordinates of k are in the reciprocal axes of the conventional cell.", "The remaining notes are on the crystal's structure and ground state.", "Few compounds of Pa have been made, so a missing competing phase is likelier than usual.", "A partly filled 5f shell has several states in r²SCAN, and a calculation can end in one that is up to 0.1 eV per atom above the lowest, with another gap and another ranking of the magnetic orders.", "r²SCAN puts the filled 5f levels of protactinium too high and the empty ones too low, so the real gap may be much wider than r²SCAN's, as it was by 1.5 to 2 eV in our tests of three dioxides.", "r²SCAN+rVV10 can choose the wrong magnetic order, or give one to a crystal that really has none."], "caution": "The crystal's structure or ground state is in some doubt; see the notes after the results.", "structure": {"cell": {"a": 7.365, "b": 8.133, "c": 12.635, "beta": 123.91}, "sites": [["K", "4e", 0.2806, 0.09, 0.7488], ["Pa", "2a", 0, 0, 0], ["Br", "4e", 0.1568, 0.0224, 0.258], ["Br", "4e", 0.2267, 0.7028, 0.0479], ["Br", "4e", 0.3646, 0.1814, 0.05]], "relaxed_in": "r²SCAN+rVV10", "starting_structure": "a calculated one from the Alexandria database"}, "values": {"band_gap_eV": 3.35, "gap_type": "direct", "valence_top_at": "zone-boundary point k = (0, 0.5, 0.5)", "conduction_bottom_at": "zone-boundary point k = (0, 0.5, 0.5)", "least_direct_gap_eV": 3.35, "band_gap_with_spin_orbit_eV": null}, "ground_state": {"method": "r²SCAN+rVV10", "program": "dft", "energy_above_hull_meV_per_atom": 0, "band_gap_eV": 1.26, "band_gap_with_spin_orbit_eV": 1.05, "magnetic_order": "ferromagnetic", "kind_of_order_is_decided_in_this_method": false}, "notes_on_the_results": {"notes": ["Both edges belong to the majority spin.", "The valence bands are as high at Γ, to within 0.01 eV.", "HSE06 with spin–orbit coupling isn't set up here for magnets. The change that the coupling makes in r²SCAN+rVV10 would leave a gap of 3.14 eV, but what it does to this partly filled shell there needn't hold in HSE06.", "The remaining notes are on the crystal's structure and ground state.", "The ground state's moments on protactinium are the spins alone, without the orbital moments that spin–orbit coupling brings. The real moments on protactinium, and their order, may be quite different, or they may vanish.", "The magnetic order is undecided, since the lowest states are too close to rank with confidence. The spins lie 7.4 Å or more apart and hardly couple, so they would be paramagnetic at all but the lowest temperatures."]}, "run_times": {"this_property": ["HSE06 single point with band energies (18 atoms, 12 k-points, bands at 7 k-points, spin-polarised): 9.5 min on 16 vCPUs (Intel Xeon).", "HSE06 single point with band energies (18 atoms, 12 k-points, bands at 7 k-points, spin-polarised): 4.7 min on 32 vCPUs (Intel Xeon).", "PBEsol+U single point, 2 runs (18 atoms, 4 k-points, spin-polarised): 10 to 29 s each on 4 vCPUs.", "PBEsol+U search for the lowest filling of the orbitals (18 atoms, 4 k-points, spin-polarised, light settings): 20 s on 4 vCPUs (Intel Xeon).", "Together these used 5.1 vCPU-hours."]}}